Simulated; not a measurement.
{"formula": "ScCr(BO3)2", "space_group": "R-3", "property": "band gap and magnetic moments under pressure", "method": {"name": "r²SCAN+U (U = 1 eV on Cr), from cells of slightly less and more volume with the shape and atoms relaxed, at 0 K", "program": "dft", "known_error": "In our tests of r²SCAN on nine mostly stiff crystals without moments, the gap's dE/d ln V was on average 1.0 eV from the measured one and its dE/dP 7 meV per GPa, though a soft crystal's error per GPa can be many times that, and those tests say nothing of a magnet's slopes."}, "notes": ["The remaining notes are on the crystal's structure and ground state.", "In our tests on oxides, the gap in r²SCAN with a U missed measured ones by 0.5 eV on average, and was about as often too wide as too narrow.", "r²SCAN+U can choose the wrong magnetic order, or give one to a crystal that really has none."], "caution": "The crystal's structure or ground state is in some doubt; see the notes after the results.", "values": {"gap_slope_with_pressure_meV_per_GPa": 6.4, "gap_slope_with_log_volume_eV": -1.21, "least_direct_gap_slope_with_log_volume_eV": -1.4, "log_moment_slope_with_log_volume": 0.14, "hydrostatic_bulk_modulus_GPa": 187}, "structure": {"cell": {"a": 4.669, "c": 14.843}, "sites": [["Sc", "3a", 0, 0, 0], ["Cr", "3b", 0, 0, 0.5], ["B", "6c", 0, 0, 0.2447], ["O", "18f", 0.0118, 0.3005, 0.2465]], "relaxed_in": "r²SCAN+U (U = 1 eV on Cr)", "starting_structure": "a calculated one, made by putting other elements into a structure from the Materials Project or the Crystallography Open Database and relaxing it with the learned potential PET-OMat"}, "ground_state": {"method": "r²SCAN+U", "program": "dft", "energy_above_hull_meV_per_atom": 2, "band_gap_eV": 3.08, "magnetic_order": "ferromagnetic", "kind_of_order_is_decided_in_this_method": false}, "notes_on_the_results": {"notes": ["With 2% less and more volume (steps of 0.02 in ln V), and the shape and atoms relaxed, in the same magnetic order, the pressure changes by +3.91 and −3.59 GPa, which is a bulk modulus of 187 GPa. Each 1% of volume changes a by 0.23% and c by 0.55%.", "The r²SCAN+U gap changes by +21 meV when squeezed and by −27 meV when stretched, so dE/d ln V is −1.21 eV and dE/dP is 6.4 meV per GPa.", "The least direct gap changes by +26 meV when squeezed and by −30 meV when stretched, so its dE/d ln V is −1.40 eV and its dE/dP is 7.5 meV per GPa.", "The integral of the spin density's size, which is 0.32 μB per atom, changes by −0.27% when squeezed and by +0.29% when stretched, so d ln m/d ln V is 0.14. The net moment doesn't change.", "The remaining notes are on the crystal's structure and ground state.", "The magnetic order is undecided, since the lowest states are too close to rank with confidence.", "The gap depends on the order: in r²SCAN+U and on the same k-points, another state, with opposed spins and no net moment, has a gap that is 0.33 eV wider."]}, "run_times": {"this_property": ["r²SCAN+U relaxation in a fixed cell, 5 runs (10 atoms, 448 k-points, spin-polarised): from 8 s (1 step) to 14 s (4 steps) on 16 vCPUs (AMD EPYC), summing to 56 s.", "r²SCAN+U single point with band energies, 3 runs (10 atoms, 448 k-points, bands at 37 k-points, spin-polarised): 8 to 10 s each on 16 vCPUs (AMD EPYC), summing to 28 s.", "Together these used 22 vCPU-minutes."]}}